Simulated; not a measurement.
{"formula": "LaEuTe2", "space_group": "R-3m", "property": "relaxed structure and formation energy", "method": {"name": "r²SCAN+rVV10", "program": "dft"}, "notes": ["A learned potential took the relaxation's first steps, and DFT finished it. No distortion of lower symmetry was looked for, except any that an order of spins or orbitals brings, so the crystal may be unstable against one.", "The values with spin–orbit coupling rest on a further run, with no atom moved and the spins started along c. All the others leave it out.", "The hull is built from a list of measured and predicted phases of these elements, in the same method. Most of those were relaxed by a learned potential and then loosely by DFT, which in a few left the potential's cell as it was.", "The states at the Fermi level are averaged over about 0.1 eV.", "Our list of phases has no other structure of this formula, so none was compared.", "r²SCAN puts Eu's filled 4f levels too high, which narrows the gap of a compound of divalent Eu or closes it, and its volume can be 5% too small."], "caution": "Some of these results are doubtful; see the notes after them.", "structure": {"cell": {"a": 4.556, "c": 22.546}, "sites": [["La", "3a", 0, 0, 0], ["Eu", "3b", 0, 0, 0.5], ["Te", "6c", 0, 0, 0.2491]], "relaxed_in": "r²SCAN+rVV10", "before_relaxation": {"source": "a calculated one from the Alexandria database", "space_group": "R-3m", "cell": {"a": 4.578, "c": 22.667}, "sites": [["La", "3a", 0, 0, 0], ["Eu", "3b", 0, 0, 0.5], ["Te", "6c", 0, 0, 0.2495]]}}, "values": {"formation_energy_eV_per_atom": -1.899, "energy_above_hull_meV_per_atom": 9, "cohesive_energy_eV_per_atom": 4.81, "band_gap_eV": 0.0, "states_at_fermi_level_per_eV_per_atom": 0.49, "unenhanced_sommerfeld_coefficient_mJ_per_K2_per_mol_of_atoms": 1.16, "density_g_per_cm3": 6.71, "volume_Å3_per_atom": 33.77, "magnetic_order": "antiferromagnetic", "kind_of_order_is_decided_in_this_method": false, "net_moment_μB_per_formula_unit": 0.0, "formation_energy_with_spin_orbit_eV_per_atom": -1.891, "band_gap_with_spin_orbit_eV": 0.0, "states_at_fermi_level_with_spin_orbit_per_eV_per_atom": 0.51, "dimensions_of_bonding": 3, "is_polar": false, "nearest_neighbours_Å": {"Eu–Te": 3.22, "La–Te": 3.24}, "neighbours": {"La": "6 Te at 3.24 Å [LaTe₆ octahedron]", "Eu": "6 Te at 3.22 Å [EuTe₆ octahedron]", "Te": "3 Eu at 3.22 Å and 3 La at 3.24 Å"}, "lowest_mixture_of_other_formulas": [{"formula": "EuTe", "space_group": "Fm-3m", "share_of_atoms": 0.5, "formation_energy_eV_per_atom": -1.973, "structure_is_from": "the Materials Project"}, {"formula": "LaTe", "space_group": "Fm-3m", "share_of_atoms": 0.5, "formation_energy_eV_per_atom": -1.842, "structure_is_from": "the Materials Project"}], "energy_above_that_mixture_meV_per_atom": 9}, "notes_on_the_results": {"notes": ["Through its 6 Te, La shares edges with 6 La and 6 Eu, and corners with 6 Eu. Through its 6 Te, Eu shares edges with 6 La and 6 Eu, and corners with 6 La.", "The formation energy is relative to double hcp La, distorted bcc Eu (antiferromagnetic in r²SCAN+rVV10) and trigonal Te.", "The relaxed crystal is itself among the listed phases, one from Alexandria.", "The magnetic order is undecided, since the lowest states are too close to rank with confidence.", "r²SCAN+rVV10 can choose the wrong magnetic order in a metal."], "on_the_method": {"known_error": "On compounds with a large volume per atom in our tests, it missed measured formation enthalpies by 0.06 eV per atom and volumes by 1.7% on average. Its competing phases and elements may have used any of our builds. Put on one zero, their energies agreed within 0.13 meV per atom in nine of ten, but about one magnetic run in fifty ended in another state."}}, "run_times": {"relaxation_and_ground_state": ["The learned potential PET-OMat, first guess at the structure, which DFT may not use (4 atoms): 8 s on 4 vCPUs (AMD EPYC).", "r²SCAN+rVV10 single point, 9 runs (spin-polarised): from 9 s (4 atoms, 64 k-points) to 26 s (8 atoms, 64 k-points, light settings) on 4 vCPUs (Intel Xeon), summing to 2.4 min.", "r²SCAN+rVV10 single point, 5 runs (8 atoms, spin-polarised): from 8 s (54 k-points, light settings) to 54 s (968 k-points) on 16 vCPUs (Intel Xeon), summing to 92 s.", "r²SCAN+rVV10 relaxation, 3 runs (4 atoms, spin-polarised): from 17 s (1,728 k-points, 3 steps) to 30 s (1,936 k-points, 4 steps) on 16 vCPUs (Intel Xeon), summing to 65 s.", "r²SCAN+rVV10 single point with band energies (8 atoms, 968 k-points, bands at 104 k-points, spin-polarised): 44 s on 16 vCPUs (Intel Xeon).", "r²SCAN+rVV10 single point with density of states (8 atoms, 100 k-points, 800-point k-mesh for the density of states, spin-polarised): 19 s on 16 vCPUs (Intel Xeon).", "r²SCAN+rVV10+SOC single point with density of states (8 atoms, 100 k-points, 800-point k-mesh for the density of states): 91 s on 16 vCPUs (Intel Xeon).", "Together these used 93 vCPU-minutes."]}}